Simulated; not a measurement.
{"material": "A free film of polar orthorhombic (Pca2₁) Hf0.5Zr0.5O2 with (111) faces, 5 layers of cations thick, at its crystal's own lattice, with 1 × (O²⁻ added on the polarisation's positive face and O²⁻ taken off on its negative one) in the cell", "series": ["A free film of polar orthorhombic (Pca2₁) Hf0.5Zr0.5O2 with (111) faces, 5 layers of cations thick, at its crystal's own lattice. What changes is what cancels the polarisation's bound charge.", "A free film of a compound in the phase polar orthorhombic (Pca2₁) with (111) faces, 5 layers of cations thick, at its crystal's own lattice, with 1 × (O²⁻ added on the polarisation's positive face and O²⁻ taken off on its negative one) in the cell. What changes is the compound."], "method": "Plane-wave PAW DFT in VASP 6.6.1, with static nuclei and a 600 eV cutoff, on a neutral periodic film of Zr10Hf10O40 with 14 Å of vacuum and a dipole correction. It was cut from the crystal's r²SCAN+rVV10 structure (indexed on a cell of 5.248, 5.039 and 5.061 Å at 90.0°, 90.2° and 90.0°), with a face of 7.142 × 7.275 Å at 60.9°. Hf and Zr fill alternate planes, which cross the film. Energies are on a 1×2 k-mesh that is shifted off Γ. Levels are on a 2×2 one with Γ, which can miss a band's edge, and so are HSE06's energies, as differences from r²SCAN+rVV10's. One-shot HSE06 is HSE06's energy and levels on r²SCAN+rVV10's orbitals, without self-consistency. There is no vibrational energy, substrate or electrode. The learned potential PET-MAD, with an electrostatic term of ours, relaxed 742 arrangements of a face on 1 cut of the crystal, with the inside held, and then 33 whole films. It also relaxed 3 starts made from the forms that like films take at another thickness or strain, in a smaller cell or in a like compound, or from its own with Hf and Zr exchanged. This film comes from such a start. With steps from PET-MAD, r²SCAN+rVV10 relaxed 6 structures, and this is the lowest that keeps the phase. The others ended +0.00, +1.26, +1.32, +1.32 and +2.26 eV from it. No larger cell was searched, and no other phase unless this film or a like one fell into it. Every atom was free, with no symmetry. The other functionals' values are single points on that structure and on its crystal's. By our own marks, a film keeps its phase if at most a twentieth of its middle layers' bonds break, as few are new, and as vectors they lie within 0.35 Å of the crystal's on average. A bond that moves by over 1.2 Å counts as broken.", "known_errors": ["We have no measured energy for this sort of ending.", "The crystals' ionisation energies in HSE06, one-shot or self-consistent, against 9 from photoemission on oxides and GaN: 7% off on average (our mark is 10%), and 3 are too large in size; the changes between them are 71% off (mark 50%), and 24 of 27 go the right way. This missed our marks.", "A search with twice the effort, from another seed, found a lower form, by over 0.02 J/m², in 3 of 34 films with an ending or moved ions that keep their phase. The largest gain was 0.09 J/m², or 8% of their mean surface energy.", "The records give the forms so found, but a film with no such start may have missed as much.", "In PBEsol, Quantum ESPRESSO's energies for each area differ from VASP's by 1.1% on average, in 82 of our bare films.", "On average over the 306 of our bare Hf0.5Zr0.5O2 films that had both, one-shot HSE06 differs from self-consistent HSE06 by 0.2% in the energy for each area, +0.05 eV (+0.6%) in the ionisation energy and +0.13 eV (+2.4%) in the gap."], "doubts": ["Some of these results are doubtful; see the notes after them."], "thickness_at_the_crystal's_density_nm": 1.47, "r²SCAN+rVV10_phase": "Of the 53 bonds that its middle has as cut, it has broken 2, and it has made 1 new. As vectors they lie 0.31 Å from the crystal's. The coordination there is 6.9. So it keeps its phase.", "energies": {"about": "The film's energy over that of its crystal, for the area of its two faces, so it's their mean.", "excess_energy_J_per_m2": {"r²SCAN+rVV10": 1.656, "r²SCAN": 1.434, "PBEsol": 1.351, "LDA": 1.575, "one-shot HSE06": 1.358, "spread_as_percent_of_the_main_value": 18}, "the_compound's_usual_phase": "monoclinic (P2₁/c)", "the_film's_energy_over_that_phase's_crystal_meV_per_cation": {"r²SCAN+rVV10": 507.8, "r²SCAN": 460.7, "PBEsol": 438.0, "LDA": 489.4, "one-shot HSE06": 450.9}, "its_own_crystal's_part_of_that_meV_per_cation": {"r²SCAN+rVV10": 38.7, "r²SCAN": 54.6, "PBEsol": 55.2, "LDA": 43.3, "one-shot HSE06": 66.1}, "energy_of_the_change_from_the_bare_film_eV": {"for": "each pair of charges", "r²SCAN+rVV10": -0.036, "r²SCAN": 0.113, "PBEsol": 0.006, "LDA": -0.089, "one-shot HSE06": 0.356, "methods_agree_on_the_sign": "no"}}, "r²SCAN+rVV10_stress": {"about": "The film's stress beyond its crystal's, as the mean of its two faces. It's positive where a face would shrink, and x is along the cell's first axis.", "excess_stress_N_per_m": {"xx": 5.9, "yy": 2.74, "xy": -0.36}}, "r²SCAN+rVV10_polarisation": {"the_crystal's_bound_charge_by_formal_charges": "0.87 e on each face of the cell (31 μC/cm²), positive on the bottom", "opposite_charge_of_the_moved_ions_e": 2}, "levels_eV": {"the_top's_vacuum_over_the_bottom's": {"r²SCAN+rVV10": -0.28, "r²SCAN": -0.28, "PBEsol": -0.25, "LDA": -0.25}, "about_the_edges": "Against the vacuum beside each face. The film's own edges are its last filled and first empty levels, wherever in the film they lie. The crystal's edges are those of the bulk, placed by the mean potential at the middle layers' cations, so they leave out surface states and confinement.", "the_film's_own_edges": {"r²SCAN+rVV10": {"top": {"ionisation_energy": 5.89, "electron_affinity": 2.02}, "bottom": {"ionisation_energy": 6.16, "electron_affinity": 2.3}, "gap": 3.86}, "one-shot HSE06": {"top": {"ionisation_energy": 6.61, "electron_affinity": 1.57}, "bottom": {"ionisation_energy": 6.88, "electron_affinity": 1.85}, "gap": 5.03}}, "the_crystal's_edges": {"r²SCAN+rVV10": {"top": {"ionisation_energy": 6.03, "electron_affinity": 1.49}, "bottom": {"ionisation_energy": 6.31, "electron_affinity": 1.76}, "gap": 4.55}, "one-shot HSE06": {"top": {"ionisation_energy": 6.79, "electron_affinity": 1.01}, "bottom": {"ionisation_energy": 7.06, "electron_affinity": 1.28}, "gap": 5.78}}, "change_in_the_crystal's_ionisation_energy_from_the_bare_film_as_the_faces'_mean": {"r²SCAN+rVV10": -1.14, "one-shot HSE06": -1.14, "methods_agree_on_the_sign": "yes"}}, "r²SCAN+rVV10_structure": {"about": "Coordinations are Hoppe's effective ones, with their weighted bond lengths. An anion's charge is Bader's, with its hydrogens'. A face's anions are those down to 1.2 Å under its outer layer of cations.", "space_group_within_0.05_A": "P1", "its_cut_leaves_two_like_faces": false, "the_crystal": {"coordination": 6.8, "bond_A": 2.139, "bader_charge_e": 2.67, "anions": ["4 O on 3 cations at 2.11 Å, -1.33 e", "4 O on 4 cations at 2.18 Å, -1.35 e"]}, "layers_of_cations_from_the_top": {"coordination": [5.4, 6.6, 6.9, 6.7, 5.2], "bond_A": [2.095, 2.139, 2.163, 2.149, 2.086], "bader_charge_e": [2.63, 2.67, 2.67, 2.67, 2.63]}, "spacings_between_them_A": [2.935, 2.92, 2.895, 2.93], "their_changes_from_the_crystal's_percent": [-0.5, -1.0, -1.8, -0.6], "each_face's_anions_and_any_foreign_ones_inside": {"top": ["1 O on 2 cations at 2.00 Å, -1.30 e", "3 O on 3 cations at 2.19 Å, -1.35 e", "3 O on 4 cations at 2.19 Å, -1.35 e"], "bottom": ["1 O on 2 cations at 1.99 Å, -1.30 e", "4 O on 3 cations at 2.18 Å, -1.35 e", "2 O on 4 cations at 2.17 Å, -1.34 e"]}, "cell_A": [[7.142, 0.0, 0.0], [3.541, 6.355, 0.0], [0.0, 0.0, 27.3]], "fractional_positions": {"O": "0.7982 0.3499 0.7437; 0.2310 0.4837 0.7433; 0.8110 0.8633 0.7402; 0.2708 0.8598 0.7374; 0.6434 0.6846 0.6936; 0.1452 0.2017 0.6894; 0.5779 0.2142 0.6878; 0.9557 0.9452 0.6502; 0.3921 0.6257 0.6447; 0.9847 0.5552 0.6428; 0.4748 0.9835 0.6333; 0.8027 0.3326 0.6219; 0.3372 0.3515 0.5894; 0.7961 0.8431 0.5762; 0.1607 0.9526 0.5726; 0.5504 0.6184 0.5501; 0.0116 0.3827 0.5445; 0.6715 0.2145 0.5352; 0.1372 0.6729 0.5221; 0.4290 0.0360 0.5216; 0.9959 0.0611 0.4781; 0.7250 0.6861 0.4727; 0.4520 0.5286 0.4657; 0.1512 0.3369 0.4495; 0.5921 0.1301 0.4485; 0.9793 0.7830 0.4249; 0.3293 0.8970 0.4244; 0.7945 0.3835 0.4118; 0.3180 0.4187 0.3742; 0.6520 0.7612 0.3676; 0.1314 0.1950 0.3579; 0.7368 0.1188 0.3552; 0.1767 0.8100 0.3469; 0.5632 0.5234 0.3118; 0.9754 0.5454 0.3110; 0.4766 0.0652 0.3083; 0.8434 0.8858 0.2626; 0.9059 0.2361 0.2575; 0.3393 0.8655 0.2574; 0.3317 0.3972 0.2563", "Hf": "0.9502 0.0369 0.7176; 0.9608 0.5127 0.7159; 0.6657 0.6570 0.6121; 0.6609 0.1473 0.6084; 0.3355 0.3424 0.5049; 0.3235 0.8363 0.5015; 0.9910 0.0465 0.4004; 0.9828 0.5320 0.3928; 0.6495 0.7549 0.2930; 0.6556 0.2197 0.2868", "Zr": "0.4673 0.5247 0.7142; 0.4730 0.9964 0.7079; 0.1398 0.2080 0.6064; 0.1363 0.6928 0.5988; 0.8013 0.9001 0.4971; 0.7938 0.3910 0.4943; 0.4668 0.5929 0.3907; 0.4511 0.0947 0.3898; 0.1610 0.2378 0.2844; 0.1760 0.7150 0.2801"}}, "notes_on_the_results": {"doubts": ["By formal charges, the crystal's polarisation and any moved ions leave over 11 μC/cm² on each face. So its energy and stress include those of the field and the changed polarisation throughout it, and aren't its faces' own.", "It seems to have split into two opposed polar domains, so no shift is given."]}, "run_times": ["a crystal's r²SCAN+rVV10 relaxation in VASP, with steps from PET-MAD, 5 runs (12 to 24 atoms): 246 to 776 s each on 16 vCPUs (AMD EPYC, Intel Xeon).", "a search of the faces with the learned potential PET-MAD, 5 runs (60 atoms): 336 to 636 s each on 16 vCPUs (AMD EPYC, Intel Xeon).", "a film's r²SCAN+rVV10 relaxation in VASP, with steps from PET-MAD, 9 runs (60 atoms): 671 to 1,539 s each on 16 vCPUs (AMD EPYC, Intel Xeon).", "relaxations with the learned potential PET-MAD, 3 runs (60 atoms): 50 to 122 s each on 8 vCPUs (AMD EPYC, Intel Xeon).", "a film's single points in VASP, in r²SCAN+rVV10, r²SCAN, PBEsol and the LDA, with Bader's charges by critic2, 2 runs (60 atoms): 1,193 to 1,225 s each on 16 vCPUs (AMD EPYC).", "a film's one-shot HSE06 single point in VASP, after one in r²SCAN+rVV10, 2 runs (60 atoms): 1,175 to 1,183 s each on 16 vCPUs (Intel Xeon).", "a crystal's single points in VASP, in r²SCAN+rVV10, r²SCAN, PBEsol and the LDA, with Bader's charges by critic2 (12 atoms): 248 s on 8 vCPUs (AMD EPYC).", "a crystal's one-shot HSE06 single point in VASP, after one in r²SCAN+rVV10, 3 runs (12 atoms): 174 to 248 s each on 8 vCPUs (AMD EPYC).", "a crystal's single points in VASP, in r²SCAN+rVV10, r²SCAN, PBEsol and the LDA, with Bader's charges by critic2, 2 runs (12 atoms): 169 to 322 s each on 16 vCPUs (AMD EPYC)."]}